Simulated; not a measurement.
{"step": "BHOCH(CH2N(CH3)2)(CH3)* → BOCH(CH2N(CH3)2)(CH3)* + H*", "face": "Cu(111)", "about": "Part of a network of reactions for the thermal atomic layer deposition of Cu on itself. The slab was cut from the crystal at rev-vdW-DF2's lattice (a = 3.608 Å), and is 6.2 Å thick, with its lowest 50% of atoms held. In rev-vdW-DF2's tests of this slab with Cl, CO and an adatom, a finer k-mesh than the energies' moved an energy of adsorption by up to 0.02 eV (1.4%), a wider cell (where the site was the same) by 0.03 eV (2.2%), and more held layers by 0.04 eV (3.0%), where the percentages are of those energies' mean size.", "method": "Plane-wave PAW DFT in our DFT code. rev-vdW-DF2 made the structures and vibrations, from starts that learned potentials proposed, and r²SCAN+rVV10, optB88-vdW and RPBE are single points on those structures. optB88-vdW is close kin to rev-vdW-DF2, so their agreement shows little, and RPBE has no dispersion, so it binds large fragments too weakly. A star marks what is adsorbed. Each fragment is alone in its cell on a clean face, where a film that grows is crowded and rough. Energies are electronic, with no zero-point energy unless they say so. The slab is Cu64, with its lowest 32 atoms held, in a cell of 0.90 nm² by 25 Å, with a dipole correction. Its k-mesh is 2×2 shifted for structures and 4×4 shifted for energies, which are extrapolated from a Gaussian smearing of 0.2 eV. Each energy had a search for lower electronic states. rev-vdW-DF2's also tested for a magnet, and the other methods have spin only where it found one. Wavenumbers are with the slab held still, so by the reduced mass the stretch of a bond to one of its atoms is too low, by up to about half where that atom is much the lighter. Reactants and products are each at their lowest found, and apart, from runs that aren't among those timed here. Atoms count as bonded within 1.22 times the sum of their covalent radii plus 0.1 Å, and hollows of different stacking aren't told apart.", "search": "The learned potential PET-MAD began 18 scans and 40 guesses with the bonds half made, and refined the lowest, which it also tried at 24 other places. Another learned potential climbed from 32 copies of the lowest tops. DFT tried 4 of the lowest paths, and a lower one may exist. Moves between sites and conformers are taken to be faster than the step. One calculator jumped between all these structures, which is the likely cause of any warning on its trajectory's energy.", "known_errors": ["Against 15 barriers of small molecules on Ru, Rh, Ir and NiAl, derived from measurements (three are those of functionals that match molecular beams, one of them RPBE), the mean absolute error was 0.41 eV (46% of the mean size) in rev-vdW-DF2, 0.50 (55%) in r²SCAN+rVV10, 0.35 (39%) in optB88-vdW and 0.16 (18%) in RPBE. On average rev-vdW-DF2 put the 7 from the gas 0.56 eV (77%) too low, the 5 splittings on the surface 0.29 eV (31%) too low and the 3 recombinations 0.28 eV (22%) too high. In rev-vdW-DF2, 29 differences between them of over 0.2 eV (0.87 on average) were 58% off, and 86% had the right sign. So rev-vdW-DF2 missed our pass mark (0.2 eV and 25%, with differences under 50% off and 85% right in sign). RPBE met it. Trends between faces are barely tested. No measured case had a halogen, a precursor or a large ligand, or was on Mo or a silicide.", "A random 162 steps were searched again on PET-MAD alone, about three times as hard and from another seed. In rev-vdW-DF2 its top was over 0.1 eV lower (about 14% of a typical barrier) in 24, and that much higher in 11. Only 10 of the lower ones were converged saddles that lead to the products, and those were at most 0.5 eV lower.", "As a test of the program alone, VASP made r²SCAN+rVV10 single points on the same structures for 1099 steps of smaller fragments without spin. Its barriers differed from our DFT code's by a mean 0.004 eV (0.6% of their mean size), and by at most 0.03."], "outcome": "The top is a saddle that was converged on DFT's forces, with a negative curvature along its mode. DFT relaxations from its two sides gave the structures before and after it. Those could stop at 0.05 eV/Å, so either may be a shelf and no true minimum.", "top_above_the_reactants_eV": {"rev-vdW-DF2": 0.41, "r²SCAN+rVV10": 0.38, "optB88-vdW": 0.45, "RPBE": 0.38, "range": "0.07 eV, 17% of their mean size (0.07 eV without RPBE)"}, "reaction_energy_eV": {"rev-vdW-DF2": 0.04, "r²SCAN+rVV10": -0.03, "optB88-vdW": 0.06, "RPBE": -0.03, "range": "0.09 eV, of values near zero (0.09 eV without RPBE)", "signs": "too near zero to tell"}, "rates": {"about": "By transition-state theory, at kT/h over the highest in free energy of the top and the two sides, with no tunnelling, diffusion or count of equivalent paths. Where two fragments meet, a constant is per site, and is to be multiplied by both coverages. The adsorbate's atoms vibrate harmonically on a rigid slab, with imaginary modes and those under 50 cm⁻¹ raised to that, which understates the entropy of what is loosely bound.", "°C": [200, 300, 400], "forward": {"rev-vdW-DF2_zero_point_change_to_the_top_eV": -0.11, "rev-vdW-DF2_prefactor_over_the_top_at_300_°C_per_s": "9.9e+12", "log10_rate_constant_per_s": {"rev-vdW-DF2": [9.7, 10.3, 10.8], "r²SCAN+rVV10": [10.0, 10.6, 11.0], "optB88-vdW": [9.3, 10.0, 10.5], "RPBE": [9.9, 10.5, 11.0], "range": [0.7, 0.6, 0.5], "range_without_RPBE": [0.7, 0.6, 0.5]}}, "backward": {"rev-vdW-DF2_zero_point_change_to_the_top_eV": -0.05, "rev-vdW-DF2_prefactor_over_the_top_at_300_°C_per_s": "9.5e+12", "log10_rate_constant_per_s": {"rev-vdW-DF2": [9.5, 10.2, 10.6], "r²SCAN+rVV10": [9.1, 9.9, 10.4], "optB88-vdW": [9.3, 10.0, 10.5], "RPBE": [9.1, 9.8, 10.3], "range": [0.4, 0.4, 0.3], "range_without_RPBE": [0.4, 0.3, 0.2]}}}, "in_rev-vdW-DF2": {"apart": {"BHOCH(CH2N(CH3)2)(CH3)*": "B to 3 Cu; H to 1 Cu", "BOCH(CH2N(CH3)2)(CH3)*": "B to 3 Cu", "H*": "H to 3 Cu"}, "along_the_path": {"before": {"eV_against_the_top_on_the_structures_mesh": -0.42, "parting_B1–H2_Å": 1.3, "bonded": "B to 3 Cu; H to 1 Cu"}, "top": {"eV_against_the_top_on_the_structures_mesh": 0.0, "parting_B1–H2_Å": 1.88, "bonded": "B to 3 Cu; H to 1 Cu"}, "after": {"eV_against_the_top_on_the_structures_mesh": -0.3, "parting_B1–H2_Å": 2.88, "bonded": "B to 3 Cu; H to 3 Cu"}}, "at_the_top": {"bonds_to_the_slab_Å": {"B1–Cu(s)": [2.02, 2.08, 2.08], "H2–Cu(s)": [1.62]}, "own_bonds_Å": {"B1–O3": 1.34, "O3–C4": 1.46, "C4–C6": 1.51, "C4–C10": 1.54, "C10–N13": 1.48, "N13–C14": 1.47, "N13–C18": 1.47}, "bader_charge_e": -0.1, "bader_charges_e": {"B1": 0.87, "O3": -1.33, "C4": 0.43, "C6": 0.04, "C10": 0.3, "N13": -0.93, "C14": 0.29, "C18": 0.3}, "work_function_eV": {"clean": 5.02, "with_it": 3.73}, "d_band_centre_of_the_bonded_atoms_when_clean_eV": -2.44, "largest_move_of_a_slab_atom_Å": 0.24, "wavenumbers_cm-1": "614i 56 69 74 102 131 145 178 220 233 253 271 296 312 339 364 388 415 457 479 508 531 816 829 897 911 994 1013 1020 1076 1091 1115 1154 1157 1224 1256 1281 1300 1335 1353 1357 1366 1384 1408 1420 1426 1431 1434 1442 1445 1450 2821 2845 2858 2864 2951 2965 2973 2981 3005 3019 3021 3031", "structure_Å": "B1 0.00 0.00 1.42; H2 -1.07 1.54 1.28; O3 0.04 -0.33 2.72; C4 0.44 -1.68 3.12; H5 0.15 -2.35 2.28; C6 -0.35 -2.01 4.36; H7 -0.10 -3.03 4.71; H8 -1.43 -1.97 4.15; H9 -0.12 -1.30 5.17; C10 1.96 -1.72 3.28; H11 2.40 -0.82 2.83; H12 2.21 -1.70 4.37; N13 2.63 -2.89 2.66; C14 4.06 -2.82 3.02; H15 4.60 -3.66 2.56; H16 4.19 -2.87 4.12; H17 4.49 -1.88 2.64; C18 2.08 -4.16 3.16; H19 2.16 -4.21 4.27; H20 1.03 -4.27 2.86; H21 2.65 -4.99 2.72; Cu(s) -1.25 -0.81 -0.04; Cu(s) 1.31 -0.69 -0.04; Cu(s) 0.05 1.53 0.10"}}, "run_times": ["a search for a fragment's poses with the learned potential PET-MAD (85 atoms): 971 s on 16 vCPUs (AMD EPYC).", "a search for a step's saddles with the learned potential PET-MAD (85 atoms): 478 s on 16 vCPUs (Intel Xeon).", "rev-vdW-DF2 search for a saddle and its ends in our DFT code, with the learned potential PET-MAD choosing the steps, 2 runs (85 atoms): 378 to 758 s each on 16 vCPUs (AMD EPYC).", "rev-vdW-DF2 relaxation of a slab in our DFT code (64 atoms): 33 s on 16 vCPUs (AMD EPYC).", "rev-vdW-DF2 single point on a slab in our DFT code, with a search for lower electronic states, 3 runs (64 to 85 atoms): 22 to 562 s each on 16 vCPUs (AMD EPYC, Intel Xeon).", "r²SCAN+rVV10 single point on a slab in our DFT code, with a search for lower electronic states, 2 runs (64 to 85 atoms): 210 to 347 s each on 16 vCPUs (AMD EPYC, Intel Xeon).", "optB88-vdW single point on a slab in our DFT code, with a search for lower electronic states, 2 runs (64 to 85 atoms): 73 s each on 16 vCPUs (AMD EPYC, Intel Xeon).", "RPBE single point on a slab in our DFT code, with a search for lower electronic states, 2 runs (64 to 85 atoms): 50 to 130 s each on 16 vCPUs (AMD EPYC, Intel Xeon).", "searches for saddles and their ends with a learned potential, and not DFT (85 atoms): 14 s on one shared H100.", "rev-vdW-DF2 force constants of an adsorbate by finite differences in our DFT code, 4 runs (85 atoms): 411 to 1,185 s each on 16 vCPUs (AMD EPYC, Intel Xeon)."]}